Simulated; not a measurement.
{"formula": "Ti3TaN", "space_group": "Pm-3m", "property": "Bader charges", "method": {"name": "r²SCAN, with Bader's analysis of the density", "program": "our DFT code", "known_error": "In our tests on over 100 crystals, our DFT code's and VASP's mean charges of an element differed by 0.01 e in the median, and by about 0.3 e at most, in perchlorates, where our DFT code's match a calculation with all the electrons."}, "notes": ["A Bader charge is not an oxidation state: in a salt it's usually smaller, and in an alloy it also counts how the atoms share the space.", "Our own script averages the atoms' charges, and gives any maximum of the density on a bond between two like atoms of a non-metal or metalloid to those atoms.", "Electrons between the atoms, as in an electride, count as an atom's unless the density has a maximum there.", "The values leave out spin–orbit coupling."], "values": {"mean_charges_e": {"Ti": 1.14, "Ta": -1.47, "N": -1.94}, "mean_basin_volumes_Å3": {"Ti": 11.2, "Ta": 27.4, "N": 11.2}}, "structure": {"cell": {"a": 4.164}, "sites": [["Ti", "3c", 0, 0.5, 0.5], ["Ta", "1a", 0, 0, 0], ["N", "1b", 0.5, 0.5, 0.5]], "relaxed_in": "r²SCAN", "starting_structure": "a calculated one from the Open Quantum Materials Database"}, "ground_state": {"method": "r²SCAN", "program": "our DFT code", "energy_above_hull_meV_per_atom": 77, "magnetic_order": "none"}, "run_times": {"this_property": ["Our DFT code, r²SCAN single point with Bader charges (5 atoms, 1,372 k-points): 7 s on 4 vCPUs (AMD EPYC)."]}}